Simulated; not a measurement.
{"formula": "I", "space_group": "Cmce", "property": "the band gap in LAK, TASK, mTASK or HLE17, semilocal stand-ins for a hybrid", "method": {"name": "a meta-GGA made for gaps, starting from the crystal as relaxed in r²SCAN+rVV10", "program": "VASP 6.6.1", "settings": {"functional": "HLE17"}, "run_in": "HLE17", "in_general": "Each meta-GGA is self-consistent on the ground state's structure and magnetic order, without spin–orbit coupling. In our tests against measured gaps, mean errors for s–p semiconductors and wide-gap insulators were: TASK +0.1 and −0.5 eV, mTASK +0.4 and +0.5, LAK −0.2 and −2.4, HLE17 −0.3 and −1.7, and r²SCAN −0.6 and −2.5. All were low for oxides with empty d shells, and TASK averaged −0.7 in oxides and fluorides. VASP gives the levels, and our own scripts find the band edges. Any check in GPAW calls Libxc through a wrapper of our own for LAK and HLE17, and makes some of its PAW files afresh.", "caveats": ["HLE17's authors scaled its exchange and correlation empirically, partly to match semiconductors' measured band gaps, and this crystal may have been among those used."]}, "structure": {"cell": {"a": 7.337, "b": 4.545, "c": 9.757}, "sites": [["I", "8f", 0, 0.1622, 0.1207]], "relaxed_in": "r²SCAN+rVV10", "starting_structure": "a measured one from the Crystallography Open Database"}, "values": {"band_gap_in_HLE17_in_eV": 1.11, "excess_of_the_least_direct_gap_over_the_band_gap_in_HLE17_in_eV": 0.12}, "notes_on_the_results": {"notes": ["Band gap in HLE17, by VASP, on the structure that r²SCAN+rVV10 gave: 1.11 eV, indirect, from Γ to a point near k = (1, 0.06, 0). The least direct gap is 1.23 eV, at Γ. Here k is in the reciprocal axes of the conventional cell.", "Band gap in r²SCAN+rVV10 itself, by our DFT code in the ground state: 1.14 eV, indirect, from Γ to a point near k = (1, 0.11, 0)."]}, "run_times": {"this_calculation": ["VASP, HLE17 ground state and band-edge search (4 atoms, 60 k-points): 72 s on 16 vCPUs (AMD EPYC)."]}}